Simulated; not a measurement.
{"property": "binding energies and charge levels of a defect pair", "host": "monoclinic HfO₂", "formula": "HfO2", "space_group": "P2_1/c", "defect": "S on a site of O next to Ti on a site of Hf", "symbol": "S_O–Ti_Hf", "method": "The defects' values and the gaps are calculated by DFT, and not measured. The main ones are the hybrid HSE06's, with PBE0's and r²SCAN's beside them where those were obtained. The program is the DFT code, a plane-wave PAW code, at 420 eV, with one mean-value k-point in each supercell. In every functional the cell is held at r²SCAN's lattice, and the host's sites and the distances between them are r²SCAN's. At each charge r²SCAN relaxed many starts in the small cell (sites, bonds made or broken, spins and random moves), and the best of those in the main cell. HSE06 then relaxed the best few at the charges that might be stable, with further starts where a carrier might settle on one atom. PBE0, whose gap is wider, relaxed HSE06's lowest states again. Charged cells have Kumagai and Oba's correction (Phys. Rev. B 89, 195205), by our own code, with the static permittivity. Band edges are the perfect crystal's in the same functional, a hybrid's from a coarse mesh plus r²SCAN's change to a fine one, and they aren't shifted to the measured gap. As a check of the size, r²SCAN's lowest structures were relaxed again in the large cell. There is no spin–orbit coupling, dispersion term or vibrational energy. Each run's spin is collinear and fixed. Open shells with no net spin were tried only on dangling bonds in a covalent crystal, or where some moments had turned over by themselves. Holes on separate anions were mostly tried only with parallel spins, so their net spin is undecided.", "known_error": "Against 60 measured levels of pairs, most of them in Si and none a deep one in an oxide, this method's HSE06 missed by 0.09 eV on average and by at most 0.42, so close levels or spins may be in the wrong order, and 14 of the 60 came out metastable or at or beyond a band's edge. Against 18 measured binding energies HSE06 missed by 0.21 eV on average and by at most 0.74, nearly always binding too strongly. Other functionals' values weren't checked against measurements. Levels in wide-gap oxides and nitrides are probably less sure, since they move with the share of exact exchange. The large cell moved about 95% of r²SCAN's levels and bindings by 0.09 eV or less, though it tends to move a layered host's further. Searching 61 defects again, with three times the random moves, found a lower state in HSE06 for 5 of them, by 0.2 to 0.5 eV, and at 7 of 183 stable charges.", "definitions": "The two parts are nearest neighbours of their kinds of site, and an interstitial lies beside its partner or on an atom beside it. A binding energy is the separate parts' energy less the pair's, so it's positive where they attract. At a fixed charge the parts share it in the cheapest way that their counted states allow, which may leave a hole (h⁺) or an electron (e⁻) to the crystal. At a given Fermi level each has its own stable charge, and electrons come and go at that level. A neutral defect is the lowest of its neutral state and its charged ones with their carriers given to the crystal, at the band's edge or self-trapped. Each charge has the lowest sites, shape and spin that were found for it, so a level may join states on unlike sites. Levels are thermodynamic. Stable charges, structures and unlabelled values are HSE06's. A level at or just beyond an edge is of a localised state, and may lie inside the real gap, above all where HSE06's is too narrow. Another functional's values are for the same charges, from its own valence band, and may lie outside its own gap. They're left out where no such state was obtained in it, or its lowest isn't counted. A state isn't counted if a carrier has over 30% of its weight spread on the far half of the atoms, so shallow, hydrogen-like levels are missing, and such a donor or acceptor shows as charged across the gap. Nor is one in which the host breaks down at an extreme charge, by joining its anions with more holes than the parts bring or by further atoms leaving their sites, though most that have a milder charge's shape do count, as do most pairs with v_O at +2. Such states weren't searched in full. A state's energy is its cell's less the perfect cell's, with its electrons exchanged at the valence band's top and no reservoir for its atoms. Its nearest atoms are in Å from its middle. An atom's moment is the spin in its share of the cell, which can be a neighbour's dangling bond's. A small v is a vacancy.", "notes_with_values_in_HSE06_unless_they_name_another_method": ["Some of these results are doubtful; see the notes after them."], "band_gap_eV": {"HSE06": 5.69, "PBE0": 6.45, "r2SCAN": 4.59}, "binding_energies": {"at_fixed_charge": [{"reaction": "S_O(+6) + Ti_Hf(0) → S_O–Ti_Hf(+6)", "doubt": "Undecided, since in HSE06 it would move by -0.7 eV with the rearranged states that aren't counted.", "binding_eV": {"HSE06": 1.14, "PBE0": 1.15, "r2SCAN": 1.12, "r2SCAN_in_the_large_cell": 0.99}}, {"reaction": "S_O(+4) + Ti_Hf(0) → S_O–Ti_Hf(+4)", "binding_eV": {"HSE06": 1.57, "PBE0": 1.58, "r2SCAN": 1.47, "r2SCAN_in_the_large_cell": 1.42}}, {"reaction": "S_O(+2) + Ti_Hf(0) → S_O–Ti_Hf(+2)", "binding_eV": {"HSE06": 0.75, "PBE0": 0.75, "r2SCAN": 0.73, "r2SCAN_in_the_large_cell": 0.74}}, {"reaction": "S_O(0) + Ti_Hf(0) → S_O–Ti_Hf(0)", "binding_eV": {"HSE06": 0.76, "PBE0": 0.75, "r2SCAN": 0.67, "r2SCAN_in_the_large_cell": 0.68}}, {"reaction": "S_O(0) + Ti_Hf(-1) → S_O–Ti_Hf(-1)", "binding_eV": {"HSE06": 0.68, "PBE0": 0.68, "r2SCAN": 0.65, "r2SCAN_in_the_large_cell": 0.66}}, {"reaction": "S_O(0) + Ti_Hf(-2) → S_O–Ti_Hf(-2)", "binding_eV": {"HSE06": 0.76, "PBE0": 0.76, "r2SCAN": 0.75, "r2SCAN_in_the_large_cell": 0.75}}], "by_fermi_level_in_HSE06": [{"fermi_level": "the host's own trapped hole's", "reaction": "S_O(+8) + Ti_Hf(+1) + 3 e⁻ → S_O–Ti_Hf(+6)", "binding_eV": {"HSE06": 0.32}}, {"fermi_level": "mid-gap", "reaction": "S_O(0) + Ti_Hf(0) → S_O–Ti_Hf(0)", "binding_eV": {"HSE06": 0.76}}, {"fermi_level": "the conduction band's bottom", "reaction": "S_O(-1) + Ti_Hf(-2) → S_O–Ti_Hf(-2) + e⁻", "binding_eV": {"HSE06": 0.64}}], "between_neutral_defects_in_HSE06": {"binding_eV": {"HSE06": 0.76}, "with_their_carriers_in_the_crystal": []}}, "stable_charges_in_HSE06": [6, 4, 2, 0, -1, -2], "charge_transition_levels": [{"transition": "(+6/+4)", "above_valence_band_eV": {"HSE06": 0.8, "PBE0": 1.18, "r2SCAN": 0.05, "r2SCAN_in_the_large_cell": 0.01}, "below_conduction_band_in_HSE06_eV": 4.89}, {"transition": "(+4/+2)", "above_valence_band_eV": {"HSE06": 1.87, "PBE0": 2.25, "r2SCAN": 1.04, "r2SCAN_in_the_large_cell": 1.03}, "below_conduction_band_in_HSE06_eV": 3.81}, {"transition": "(+2/0)", "above_valence_band_eV": {"HSE06": 2.02, "PBE0": 2.4, "r2SCAN": 1.26, "r2SCAN_in_the_large_cell": 1.27}, "below_conduction_band_in_HSE06_eV": 3.67}, {"transition": "(0/-1)", "above_valence_band_eV": {"HSE06": 3.82, "PBE0": 4.19, "r2SCAN": 3.35, "r2SCAN_in_the_large_cell": 3.35}, "below_conduction_band_in_HSE06_eV": 1.87}, {"transition": "(-1/-2)", "above_valence_band_eV": {"HSE06": 5.23, "PBE0": 5.62, "r2SCAN": 4.35, "r2SCAN_in_the_large_cell": 4.36}, "below_conduction_band_in_HSE06_eV": 0.46}], "levels_of_metastable_charges_between": [{"transition": "(+6/+5)", "above_valence_band_eV": {"HSE06": 1.74, "r2SCAN": 0.8}, "below_conduction_band_in_HSE06_eV": 3.94}, {"transition": "(+4/+3)", "above_valence_band_eV": {"HSE06": 2.72, "r2SCAN": 1.69}, "below_conduction_band_in_HSE06_eV": 2.97}, {"transition": "(+3/+2)", "above_valence_band_eV": {"HSE06": 1.02, "r2SCAN": 0.38}, "below_conduction_band_in_HSE06_eV": 4.66}, {"transition": "(+2/+1)", "above_valence_band_eV": {"HSE06": 2.63, "r2SCAN": 1.71}, "below_conduction_band_in_HSE06_eV": 3.06}, {"transition": "(+1/0)", "above_valence_band_eV": {"HSE06": 1.41, "r2SCAN": 0.8}, "below_conduction_band_in_HSE06_eV": 4.28}], "parts_alone": {"S_O": {"stable_charges_in_HSE06": [8, 6, 4, 2, 0, -1], "charge_transition_levels": [{"transition": "(+8/+6)", "above_valence_band_eV": {"HSE06": 0.42, "PBE0": 0.8, "r2SCAN": -0.34, "r2SCAN_in_the_large_cell": -0.28}, "below_conduction_band_in_HSE06_eV": 5.27}, {"transition": "(+6/+4)", "above_valence_band_eV": {"HSE06": 1.02, "PBE0": 1.39, "r2SCAN": 0.22, "r2SCAN_in_the_large_cell": 0.23}, "below_conduction_band_in_HSE06_eV": 4.67}, {"transition": "(+4/+2)", "above_valence_band_eV": {"HSE06": 1.46, "PBE0": 1.84, "r2SCAN": 0.67, "r2SCAN_in_the_large_cell": 0.69}, "below_conduction_band_in_HSE06_eV": 4.22}, {"transition": "(+2/0)", "above_valence_band_eV": {"HSE06": 2.02, "PBE0": 2.41, "r2SCAN": 1.23, "r2SCAN_in_the_large_cell": 1.24}, "below_conduction_band_in_HSE06_eV": 3.66}, {"transition": "(0/-1)", "above_valence_band_eV": {"HSE06": 5.57, "PBE0": 5.98, "r2SCAN": 4.71}, "below_conduction_band_in_HSE06_eV": 0.12}], "levels_of_metastable_charges_between": [{"transition": "(+8/+7)", "above_valence_band_eV": {"HSE06": 1.33, "r2SCAN": 0.43}, "below_conduction_band_in_HSE06_eV": 4.35}, {"transition": "(+6/+5)", "above_valence_band_eV": {"HSE06": 1.72, "r2SCAN": 0.73}, "below_conduction_band_in_HSE06_eV": 3.97}, {"transition": "(+5/+4)", "above_valence_band_eV": {"HSE06": 0.32, "r2SCAN": -0.29}, "below_conduction_band_in_HSE06_eV": 5.37}, {"transition": "(+4/+3)", "above_valence_band_eV": {"HSE06": 2.04, "PBE0": 2.42, "r2SCAN": 1.09, "r2SCAN_in_the_large_cell": 1.15}, "below_conduction_band_in_HSE06_eV": 3.64}, {"transition": "(+3/+2)", "above_valence_band_eV": {"HSE06": 0.88, "PBE0": 1.25, "r2SCAN": 0.25, "r2SCAN_in_the_large_cell": 0.24}, "below_conduction_band_in_HSE06_eV": 4.8}, {"transition": "(+2/+1)", "above_valence_band_eV": {"HSE06": 2.51, "PBE0": 2.9, "r2SCAN": 1.58, "r2SCAN_in_the_large_cell": 1.61}, "below_conduction_band_in_HSE06_eV": 3.18}, {"transition": "(+1/0)", "above_valence_band_eV": {"HSE06": 1.54, "PBE0": 1.92, "r2SCAN": 0.88, "r2SCAN_in_the_large_cell": 0.87}, "below_conduction_band_in_HSE06_eV": 4.15}]}, "Ti_Hf": {"stable_charges_in_HSE06": [1, 0, -1, -2], "charge_transition_levels": [{"transition": "(+1/0)", "above_valence_band_eV": {"HSE06": 0.31, "PBE0": 0.69}, "below_conduction_band_in_HSE06_eV": 5.38}, {"transition": "(0/-1)", "above_valence_band_eV": {"HSE06": 3.74, "PBE0": 4.12, "r2SCAN": 3.33, "r2SCAN_in_the_large_cell": 3.33}, "below_conduction_band_in_HSE06_eV": 1.95}, {"transition": "(-1/-2)", "above_valence_band_eV": {"HSE06": 5.31, "PBE0": 5.71, "r2SCAN": 4.45, "r2SCAN_in_the_large_cell": 4.45}, "below_conduction_band_in_HSE06_eV": 0.38}]}}, "states": [{"method": "HSE06", "charge": 6, "stable_for_fermi_levels_eV": [0.0, 0.8], "net_spin_μB": 0, "structure": "One S lies between the sites, with 3 O at 1.52 to 1.54 Å, 3 Hf at 2.72 to 3.13 Å and 1 Ti at 2.77 Å. One Ti lies 0.48 Å from a 7-fold site of Hf, with 6 O at 1.74 to 2.34 Å and 1 S at 2.77 Å. A 4-fold site of O is empty, 1.90 Å from the S and 2.58 Å from the Ti. Those two atoms are 2.77 Å apart.", "energy_eV": {"HSE06": 12881.527}, "of_which_Kumagai_Oba_correction_eV": 2.828, "nearest_atoms": ["S 0.70 1.12 -0.14", "Ti 0.19 -1.57 -0.51", "O 1.81 0.09 -0.25", "O 1.28 2.28 -0.93", "O -0.30 0.43 -1.09", "O 1.36 -2.65 -1.21", "O -1.33 -2.22 0.40", "O 0.88 -1.70 1.24", "O -0.86 -2.02 -2.15", "O -3.00 0.03 -0.14", "O -1.32 2.76 0.48", "Hf -2.64 -0.74 1.72", "Hf -0.17 2.04 2.27", "O -1.29 0.39 3.08", "Hf -2.26 1.65 -1.03", "O 1.50 0.82 2.35", "O 0.92 3.51 1.39", "Hf 3.44 1.54 -1.09"], "next_state_found": {"method": "HSE06", "higher_by_eV": {"HSE06": 0.45}, "net_spin_μB": 0, "structure": "One S lies between the sites, with 3 O at 1.53 to 1.54 Å, 4 Hf at 2.80 to 3.08 Å and 1 Ti at 2.89 Å. One Ti lies 0.54 Å from a 7-fold site of Hf, with 6 O at 1.79 to 2.55 Å and 1 S at 2.89 Å. A 3-fold site of O is empty, 2.59 Å from the S and 2.47 Å from the Ti. Those two atoms are 2.89 Å apart. Of the host's other atoms, these have drawn together: Hf–O from 3.57 to 2.79 Å. Of the host's other atoms, these have drawn apart: Hf–O from 2.04 to 3.19 Å."}}, {"method": "HSE06", "charge": 5, "stable_for_fermi_levels_eV": null, "net_spin_μB": 1, "structure": "One Ti lies between the sites, with 5 O at 1.86 to 1.97 Å, 1 S at 2.53 Å and 1 Hf at 2.79 Å. One S lies between the sites, with 2 O at 1.49 to 1.51 Å, 1 Ti at 2.53 Å and 2 Hf at 2.83 to 3.30 Å. A 3-fold site of O is empty, 3.39 Å from the Ti and 1.52 Å from the S. Those two atoms are 2.53 Å apart. Its largest moments, in μB, are 0.47 on S, 0.16 on O and 0.14 on O.", "energy_eV": {"HSE06": 12883.271}, "of_which_Kumagai_Oba_correction_eV": 1.958}, {"method": "HSE06", "charge": 4, "stable_for_fermi_levels_eV": [0.8, 1.87], "net_spin_μB": 0, "structure": "One S lies between the sites, with 2 O at 1.55 to 1.58 Å, 1 Ti at 2.40 Å and 2 Hf at 2.69 to 3.31 Å. One Ti lies between the sites, with 5 O at 1.87 to 1.99 Å, 1 S at 2.40 Å and 1 Hf at 2.81 Å. A 7-fold site of Hf is empty, 1.00 Å from the S and 1.41 Å from the Ti. A 3-fold site of O is empty, 1.47 Å from the S and 3.27 Å from the Ti. The two empty sites are 2.05 Å apart. Those two atoms are 2.41 Å apart.", "energy_eV": {"HSE06": 12883.127}, "of_which_Kumagai_Oba_correction_eV": 1.175, "nearest_atoms": ["S -0.63 0.44 -0.19", "Ti 1.70 0.10 0.30", "O -0.97 1.65 0.71", "O -0.55 1.01 -1.67", "O 1.56 1.31 1.71", "O 1.96 1.46 -0.96", "O 1.13 -1.21 1.51", "O 3.48 -0.64 -0.03", "O 1.48 -1.26 -1.14", "Hf -2.67 -2.48 0.61", "O -3.50 -1.30 -1.02", "Hf -2.29 -0.15 -2.23", "O -1.74 -1.53 2.24", "O -0.97 -1.58 -2.72", "O -0.82 -3.30 0.73", "Hf 2.60 -2.55 0.58", "O -3.21 1.39 -0.91", "Hf 3.03 -0.16 -2.24"], "next_state_found": {"method": "HSE06", "higher_by_eV": {"HSE06": 0.58}, "net_spin_μB": 0, "structure": "One S lies between the sites, with 2 O at 1.59 to 1.61 Å, 1 Ti at 2.38 Å and 3 Hf at 2.85 to 3.06 Å. One Ti lies 0.52 Å from a 7-fold site of Hf, with 6 O at 1.89 to 2.56 Å and 1 S at 2.38 Å. A 3-fold site of O is empty, 1.81 Å from the S and 2.45 Å from the Ti. Those two atoms are 2.38 Å apart. Of the host's other atoms, these have drawn apart: Hf–O from 2.14 to 2.79 Å."}}, {"method": "HSE06", "charge": 3, "stable_for_fermi_levels_eV": null, "net_spin_μB": 1, "structure": "One S lies between the sites, with 1 O at 1.59 Å, 1 Ti at 2.36 Å and 3 Hf at 2.83 to 3.14 Å. One Ti lies 0.51 Å from a 7-fold site of Hf, with 6 O at 1.88 to 2.52 Å and 1 S at 2.36 Å. A 3-fold site of O is empty, 1.51 Å from the S and 2.43 Å from the Ti. Those two atoms are 2.36 Å apart. Its largest moments, in μB, are 0.57 on S, 0.11 on O and 0.11 on O.", "energy_eV": {"HSE06": 12885.847}, "of_which_Kumagai_Oba_correction_eV": 0.644}, {"method": "HSE06", "charge": 2, "stable_for_fermi_levels_eV": [1.87, 2.02], "net_spin_μB": 0, "structure": "One Ti lies 0.36 Å from a 7-fold site of Hf, with 6 O at 1.92 to 2.19 Å and 1 S at 2.32 Å. One S lies between the sites, with 1 O at 1.66 Å, 1 Ti at 2.32 Å and 3 Hf at 2.71 to 3.01 Å. A 3-fold site of O is empty, 2.34 Å from the Ti and 1.38 Å from the S. Those two atoms are 2.32 Å apart.", "energy_eV": {"HSE06": 12886.871}, "of_which_Kumagai_Oba_correction_eV": 0.258, "nearest_atoms": ["Ti -1.18 -0.64 0.62", "S 0.86 -0.30 -0.43", "O 0.83 -1.50 0.73", "O -2.47 0.50 1.46", "O -1.92 -2.07 1.73", "O -1.56 -1.98 -0.80", "O -0.14 0.14 2.20", "O -1.85 0.52 -1.03", "Hf 2.20 2.06 0.11", "Hf -0.51 1.70 -2.21", "O 1.25 2.61 -1.68", "O 0.78 0.24 -2.87", "O 3.27 0.53 -1.15", "O 0.84 3.39 0.84", "Hf 2.46 -0.97 -2.52", "O 1.36 -2.61 -1.87", "O 2.73 0.56 1.51", "O -1.48 3.15 -0.91"], "next_state_found": {"method": "HSE06", "higher_by_eV": {"HSE06": 0.06}, "net_spin_μB": 0, "structure": "One S lies between the sites, with 1 O at 1.65 Å, 1 Ti at 2.30 Å and 3 Hf at 2.80 to 3.06 Å. One Ti lies 0.46 Å from a 7-fold site of Hf, with 6 O at 1.91 to 2.43 Å and 1 S at 2.30 Å. A 3-fold site of O is empty, 1.39 Å from the S and 2.40 Å from the Ti. Those two atoms are 2.30 Å apart."}}, {"method": "HSE06", "charge": 1, "stable_for_fermi_levels_eV": null, "net_spin_μB": 1, "structure": "One Ti lies 0.38 Å from a 7-fold site of Hf, with 6 O at 1.86 to 2.45 Å and 1 S at 2.31 Å. One S lies 0.91 Å from a 3-fold site of O, with 7 O at 2.27 to 2.93 Å, 1 Ti at 2.31 Å and 3 Hf at 2.49 to 2.87 Å. Those two atoms are 2.31 Å apart. Its largest moments, in μB, are 0.50 on S and 0.31 on O.", "energy_eV": {"HSE06": 12889.502}, "of_which_Kumagai_Oba_correction_eV": 0.023}, {"method": "HSE06", "charge": 0, "stable_for_fermi_levels_eV": [2.02, 3.82], "net_spin_μB": 0, "structure": "One S lies 0.34 Å from a 4-fold site of O, with 1 Ti at 2.30 Å, 3 Hf at 2.48 to 2.49 Å and 8 O at 2.72 to 3.03 Å. One Ti lies 0.46 Å from a 7-fold site of Hf, with 5 O at 1.80 to 2.49 Å and 1 S at 2.30 Å. Those two atoms are 2.30 Å apart.", "energy_eV": {"HSE06": 12890.908}, "of_which_Kumagai_Oba_correction_eV": 0, "nearest_atoms": ["S -0.34 -0.73 -0.82", "Ti 0.34 0.73 0.82", "O 1.17 2.02 -0.12", "O 0.89 1.18 2.53", "O 1.82 -0.51 0.87", "O -1.34 1.62 1.46", "Hf -1.78 0.17 -2.63", "Hf 0.56 -2.59 -2.20", "Hf -2.20 -2.08 0.14", "O -1.07 -1.08 1.82", "O -1.22 1.79 -1.34", "O -0.16 -1.08 -3.59", "O -2.88 -1.40 -1.81", "O 2.29 -1.49 -1.87", "O -1.04 -3.62 -1.16"], "next_state_found": {"method": "HSE06", "higher_by_eV": {"HSE06": 0.02}, "net_spin_μB": 0, "structure": "One Ti lies 0.48 Å from a 7-fold site of Hf, with 5 O at 1.81 to 2.21 Å and 1 S at 2.29 Å. One S lies 0.55 Å from a 3-fold site of O, with 1 Ti at 2.29 Å, 2 Hf at 2.43 to 2.52 Å and 9 O at 2.71 to 3.11 Å. Those two atoms are 2.29 Å apart."}}, {"method": "HSE06", "charge": -1, "stable_for_fermi_levels_eV": [3.82, 5.23], "net_spin_μB": 1, "structure": "One S lies 0.53 Å from a 3-fold site of O, with 1 Ti at 2.30 Å, 2 Hf at 2.40 to 2.49 Å and 8 O at 2.73 to 3.04 Å. One Ti lies 0.48 Å from a 7-fold site of Hf, with 5 O at 1.90 to 2.20 Å and 1 S at 2.30 Å. Those two atoms are 2.30 Å apart. Its largest moments, in μB, are 0.88 on Ti.", "energy_eV": {"HSE06": 12894.728}, "of_which_Kumagai_Oba_correction_eV": 0.16, "nearest_atoms": ["S 0.45 1.01 -0.30", "Ti -0.45 -1.01 0.30", "O 1.27 -1.82 0.36", "O -1.63 -2.34 1.26", "O -1.12 -2.11 -1.38", "O 0.21 -0.25 2.16", "O -2.04 0.35 0.98", "Hf 2.63 2.02 -0.42", "Hf -0.03 1.53 -2.69", "O -1.72 0.54 -1.88", "O 1.44 3.61 0.21", "O 1.77 2.57 -2.32", "O -1.10 3.14 -1.48"], "next_state_found": {"method": "HSE06", "higher_by_eV": {"HSE06": 0.15}, "net_spin_μB": 1, "structure": "One S lies 0.65 Å from a 3-fold site of O, with 1 Ti at 2.29 Å, 2 Hf at 2.37 to 2.52 Å and 7 O at 2.67 to 3.02 Å. One Ti lies on a 7-fold site of Hf, with 6 O at 2.08 to 2.25 Å and 1 S at 2.29 Å. Those two atoms are 2.29 Å apart. Its largest moments, in μB, are 0.88 on Ti."}}, {"method": "HSE06", "charge": -2, "stable_for_fermi_levels_eV": [5.23, 5.69], "net_spin_μB": 2, "structure": "One S lies 0.69 Å from a 3-fold site of O, with 1 Ti at 2.33 Å, 3 Hf at 2.36 to 3.06 Å and 8 O at 2.68 to 3.05 Å. One Ti lies on a 7-fold site of Hf, with 6 O at 2.16 to 2.30 Å and 1 S at 2.33 Å. Those two atoms are 2.33 Å apart. Its largest moments, in μB, are 1.56 on Ti.", "energy_eV": {"HSE06": 12899.956}, "of_which_Kumagai_Oba_correction_eV": 0.498, "nearest_atoms": ["S -1.08 -0.42 0.15", "Ti 1.08 0.42 -0.15", "O 2.60 1.50 -1.23", "O -0.19 2.08 0.51", "O 0.15 0.92 -2.08", "O 2.08 1.39 1.57", "O 1.97 -1.30 -1.34", "O 1.54 -1.25 1.37", "Hf -2.20 -2.49 0.39", "Hf -1.59 -0.09 -2.30", "O -3.22 -1.31 -1.33", "O -1.50 -1.93 2.44", "O -2.76 1.48 -1.15"], "next_state_found": {"method": "HSE06", "higher_by_eV": {"HSE06": 0.1}, "net_spin_μB": 2, "structure": "One S lies 0.59 Å from a 3-fold site of O, with 1 Ti at 2.31 Å, 2 Hf at 2.37 to 2.49 Å and 7 O at 2.73 to 3.01 Å. One Ti lies 0.37 Å from a 7-fold site of Hf, with 6 O at 2.11 to 2.62 Å and 1 S at 2.31 Å. Those two atoms are 2.31 Å apart. Its largest moments, in μB, are 1.56 on Ti."}}, {"method": "HSE06", "charge": -3, "stable_for_fermi_levels_eV": null, "net_spin_μB": 1, "structure": "One S lies 0.60 Å from a 3-fold site of O, with 1 Ti at 2.32 Å, 3 Hf at 2.40 to 3.09 Å and 8 O at 2.75 to 3.08 Å. One Ti lies 0.34 Å from a 7-fold site of Hf, with 6 O at 2.12 to 2.58 Å and 1 S at 2.32 Å. Those two atoms are 2.32 Å apart. Its largest moments, in μB, are 1.57 on Ti and -0.28 on Hf.", "energy_eV": {"HSE06": 12905.946}, "of_which_Kumagai_Oba_correction_eV": 0.95}, {"method": "HSE06", "charge": -4, "stable_for_fermi_levels_eV": null, "net_spin_μB": 2, "structure": "One Ti lies on a 7-fold site of Hf, with 6 O at 2.04 to 2.36 Å and 1 S at 2.34 Å. One S lies on a 4-fold site of O, with 1 Ti at 2.34 Å, 3 Hf at 2.41 to 2.46 Å and 8 O at 2.71 to 2.98 Å. Those two atoms are 2.34 Å apart. Its largest moments, in μB, are 1.55 on Ti.", "energy_eV": {"HSE06": 12912.396}, "of_which_Kumagai_Oba_correction_eV": 1.588}], "search": {"charges_tried": [-4, -3, -2, -1, 0, 1, 2, 3, 4, 5, 6, 7, 8], "r2SCAN_relaxations_in_the_small_cell": 760, "r2SCAN_relaxations_in_the_main_cell": 85, "HSE06_relaxations": 40}, "host_crystal": {"lattice": "relaxed in r²SCAN", "primitive_cell_Å": ["5.1140 0.0000 -0.0063", "0.0000 5.1815 0.0000", "-0.8642 0.0000 5.2243"], "atoms_Å": ["Hf 0.8923 0.2168 1.5230", "Hf 3.3574 4.9648 3.6950", "Hf 3.7896 2.8075 1.0828", "Hf 0.4602 2.3740 4.1351", "O -0.1845 3.8465 2.7241", "O 4.4343 1.3350 2.4938", "O 4.0022 1.2557 5.1060", "O 0.2476 3.9258 0.1120", "O 1.6318 0.8613 3.4243", "O 2.6180 4.3202 1.7937", "O 2.1859 3.4521 4.4058", "O 2.0639 1.7294 0.8121"], "static_permittivity_in_r2SCAN_xx_yy_zz": [19.8, 18.3, 15.0], "supercells": {"small": {"atoms": 96, "nearest_image_Å": 10.6}, "main": {"atoms": 144, "nearest_image_Å": 12.4, "matrix": [[-1, 2, -1], [1, 2, 1], [2, -1, -1]], "k_point": [0.23, -0.23, -0.208]}, "large": {"atoms": 288, "nearest_image_Å": 15.9}}}, "notes_on_the_results": {"notes_with_values_in_HSE06_unless_they_name_another_method": ["S_O–Ti_Hf(+6) has a charge correction of 2.8 eV, so its energy is less sure.", "S_O–Ti_Hf(+6) fits a point charge poorly, so its correction may be off by 0.2 eV, by a rough estimate.", "S_O–Ti_Hf(+6) has a state in which atoms of the host have joined or left their sites, which isn't counted, whether the host or a guest holds the further holes. It would lie under the less positive charges for a Fermi level below 1.15 eV. The state that is given lies 0.70 eV above it.", "S_O–Ti_Hf(+8) has a state in which atoms of the host have joined or left their sites, which isn't counted, whether the host or a guest holds the further holes. It would lie under the less positive charges for a Fermi level below 0.22 eV.", "S_O(+8) moves, in r²SCAN, by -0.21 eV in the large cell, so its energy isn't converged with the size.", "S_O(+8) has a charge correction of 6.5 eV, so its energy is less sure.", "S_O(+8) fits a point charge poorly, so its correction may be off by 0.3 eV, by a rough estimate.", "S_O(+6) has more of the host's atoms off their sites than at 0, so its further carriers may be held by the rearranged host as much as by the defect.", "S_O(+6) has a charge correction of 3.7 eV, so its energy is less sure.", "S_O(+6) fits a point charge poorly, so its correction may be off by 0.2 eV, by a rough estimate.", "S_O(+6) has a state in which atoms of the host have joined or left their sites, which isn't counted, whether the host or a guest holds the further holes. It would lie under the less positive charges for a Fermi level below 1.60 eV. The state that is given lies 1.44 eV above it.", "In HSE06 the host traps a hole by itself, 0.10 eV from the band's edge, so a further one that a defect holds no more than 0.05 eV deeper isn't counted."]}, "run_times": ["search of many r²SCAN relaxations, four at a time, in the small cell, 15 runs (96 atoms): 1,681 to 4,421 s each on 16 vCPUs (AMD EPYC).", "r²SCAN relaxation, in the main cell, 94 runs: 78 to 518 s each on 8 vCPUs (AMD EPYC, Intel Xeon).", "HSE06 band edges, in the primitive cell (12 atoms): 17 s on 32 vCPUs (AMD EPYC).", "r²SCAN band edges, in the primitive cell, 2 runs (12 atoms): 8 to 42 s each on 32 vCPUs (AMD EPYC).", "HSE06 relaxation, in the main cell, 41 runs: 7 to 29 s each on one H100.", "r²SCAN relaxation, in the large cell: 94 s on 32 vCPUs (AMD EPYC).", "r²SCAN relaxation, in the large cell, 6 runs: 7 to 14 s each on one H100.", "PBE0 relaxation, in the main cell, 7 runs: 7 to 14 s each on one H100.", "PBE0 band edges, in the primitive cell (12 atoms): 15 s on 32 vCPUs (AMD EPYC)."]}